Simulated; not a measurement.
{"formula": "Pb5ZnGa6S15", "space_group": "Ama2", "property": "refractive index and optical absorption", "method": {"name": "r²SCAN by independent particles, moved to HSE06's gap, without excitons, local fields, phonons or spin–orbit coupling", "program": "dft", "known_error": "In our tests on 54 crystals with direct gaps over 1.2 eV, it missed the refractive index measured below the gap by 3% on average, while Abbe numbers were about a quarter too high, and absorption near the edge was often only half the measured."}, "notes": ["If p, d or f levels of Pb form a band edge, spin–orbit coupling mixes them, which can brighten a weak or forbidden transition, though not one that parity forbids.", "The onsets share the error of HSE06's gap. In our tests on 56 compounds of Tl, Pb or Bi, HSE06 without spin–orbit coupling missed the measured gap by 0.5 eV on average, and was usually too wide.", "Coordinates of k are in the reciprocal axes of the conventional cell.", "The remaining notes are on the crystal's structure and ground state.", "The gap in r²SCAN is typically 20 to 30% too narrow, by our tests.", "With spin–orbit coupling a gap in r²SCAN is usually too narrow, so it needn't be nearer the real one than the gap without."], "caution": "Some of these results are doubtful; see the notes after them.", "structure": {"cell": {"a": 22.321, "b": 18.152, "c": 6.303}, "sites": [["Pb", "4b", 0.25, 0.1539, 0], ["Pb", "8c", 0.1073, 0.1464, 0.448], ["Pb", "8c", 0.1116, 0.3648, 0.8377], ["Zn", "4a", 0, 0, 0.8696], ["Ga", "4b", 0.25, 0.3101, 0.4518], ["Ga", "4b", 0.25, 0.4714, 0.7926], ["Ga", "8c", 0.028, 0.1959, 0.9314], ["Ga", "8c", 0.1631, 0.4711, 0.3164], ["S", "4b", 0.25, 0.0126, 0.6418], ["S", "4b", 0.25, 0.1867, 0.4232], ["S", "4b", 0.25, 0.347, 0.8062], ["S", "8c", 0.0007, 0.4025, 0.6118], ["S", "8c", 0.0096, 0.3074, 0.0896], ["S", "8c", 0.0824, 0.0083, 0.6314], ["S", "8c", 0.1272, 0.2073, 0.8523], ["S", "8c", 0.1584, 0.3478, 0.3328], ["S", "8c", 0.1691, 0.026, 0.1407]], "relaxed_in": "r²SCAN", "starting_structure": "a measured one from the Crystallography Open Database"}, "values": {"refractive_index_at_long_wavelengths": 2.62, "electronic_permittivity": 6.86, "refractive_index_at_589_nm": 2.82, "refractive_index_at_589_nm_by_polarisation": {"along a": 2.87, "along b": 2.79, "along c": 2.8}, "birefringence_at_long_wavelengths": 0.057, "birefringence_at_589_nm": 0.084, "abbe_number": 10, "onset_of_direct_absorption_at_1_per_μm_eV": 3.19, "onset_above_band_gap_eV": 0.09, "onset_of_direct_absorption_at_10_per_μm_eV": 3.41, "direct_absorption_at_589_nm_per_μm": 0, "efficiency_of_an_ideal_solar_cell_0.5_μm_thick_by_direct_absorption_percent": 2.8}, "ground_state": {"method": "r²SCAN", "program": "dft", "energy_above_hull_meV_per_atom": 11, "magnetic_order": "none"}, "notes_on_the_results": {"notes": ["Every transition is moved up by 0.42 eV, which makes the least direct gap 3.11 eV, as in HSE06. That is also its band gap, to within 0.02 eV.", "The transition across r²SCAN's least direct gap, at a point near k = (0, 0, 0.5), is forbidden or nearly so: its Kane energy 2|p|²/m is under 0.01 eV. The first transition at that point whose mean Kane energy is 1 eV or more lies 0.37 eV higher.", "The polarisations' onsets lie close together: their spread, from where one reaches 1 per μm to where all do, is 0.04 eV.", "Up to 10 eV, the mean ε₂, smoothed by 0.1 eV, has a peak of 11 at 4.8 eV.", "Sunlight (AM1.5G) offers 1.3 mA/cm² above the band gap of 3.10 eV, of which a film 500 nm thick on a mirror, with no reflection at its front, absorbs 1.1. With only the radiative loss of a perfect absorber with that gap, a film's efficiency would be 2.8%.", "Spin–orbit coupling, which is left out, narrows the least direct gap by 0.45 eV, and may move the onsets by as much. The Abbe number would be lower, with the edge so near to blue light. A solar cell's efficiency could be far from this one.", "The remaining notes are on the crystal's structure and ground state.", "The ground state's band edges weren't searched for again with spin–orbit coupling, so its gap with that may be too wide."]}, "run_times": {"this_property": ["HSE06 single point with band energies (54 atoms, 5 k-points, bands at 6 k-points): 2.2 min on 32 vCPUs (Intel Xeon).", "r²SCAN single point with independent-particle optics (54 atoms, 20 k-points, 484 bands, k·p interpolation between the k-points): 3.9 min on 16 vCPUs (Intel Xeon).", "r²SCAN single point with independent-particle optics (54 atoms, 20 k-points, 1 k-point for the optics, 104 empty bands): 2.5 min on 16 vCPUs (Intel Xeon).", "Together these used 2.9 vCPU-hours."]}}